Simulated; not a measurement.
{"formula": "Cs4RbAu2H", "space_group": "C2/m", "property": "optical response and colour of a metal", "method": {"name": "r²SCAN", "program": "dft", "known_error": "In our tests on 21 metals, its reflectance near 633 nm missed the measured one by 4 percentage points in the median, but by 19 to 28 in copper, TiN and AuAl₂, and in an earlier test by 38 in VN."}, "notes": ["The spectrum is that of independent particles, without local fields or spin–orbit coupling. The free electrons' damping isn't calculated, but taken as 0.1 eV. The transitions between bands are smeared by 0.1 eV, and their lifetimes, which would smooth peaks and dips, are left out.", "A reflectance is a flat surface's at normal incidence, and the colour is that of its mirror reflection in daylight. They and ε are means over polarisations. The film is free-standing and has that mean ε, and the sunlight is AM1.5G. The sphere is far smaller than the wavelength, and a value for a range is a mean over photon energy. The dip is the lowest clear local minimum from 390 to 750 nm, and its place is only rough.", "r²SCAN puts the filled d bands of Au too high, so any transitions from them begin too low, in a true metal by some tenths of an eV.", "The lowest plasmon is taken as the first energy at which ε₁ rises through zero with an ε₂ under 2, or under 5 if that zero is sharp."], "structure": {"cell": {"a": 16.209, "b": 4.67, "c": 12.526, "beta": 121.79}, "sites": [["Cs", "4i", 0.106, 0, 0.4307], ["Cs", "4i", 0.3174, 0, 0.2252], ["Rb", "2a", 0, 0, 0], ["Au", "4i", 0.3352, 0, 0.7393], ["H", "2d", 0, 0.5, 0.5]], "relaxed_in": "r²SCAN", "starting_structure": "a calculated one from the Alexandria database"}, "values": {"unscreened_plasma_energy_of_free_electrons_eV": 1.82, "least_unscreened_plasma_energy_over_polarisations_eV": 1.39, "polarisation_of_plasmon_and_onset": "in the direction in which the crystal conducts best", "lowest_plasmon_eV": null, "interband_onset_eV": null, "reflectance_percent": {"450 nm": 7, "550 nm": 6, "633 nm": 13, "650 nm": 14}, "permittivity_at_633_nm": {"ε1": 0.82, "ε2": 1.7}, "dip_in_reflectance": {"wavelength_nm": 520, "reflectance_percent": 4}, "interband_ε2": {"0.5 eV": 8.2, "0.75 eV": 7.4, "1 eV": 5.3, "1.25 eV": 4.1, "1.5 eV": 3.4, "2 eV": 1.6, "3 eV": 1.2, "5 eV": 2.4}, "colour_CIELAB": {"L*": 33, "a*": 20, "b*": 3, "C*": 21}, "sunlight_absorbed_by_an_opaque_piece_percent": 78, "daylight_through_a_10_nm_film_percent": 88, "width_of_hyperbolic_range_eV": 0.0, "absorption_of_a_small_sphere_in_water_um2_per_um3": {"400 to 700 nm": 11, "700 to 1350 nm": 20}, "mean_interband_ε2_from_800_to_2500_nm": 5.7}, "ground_state": {"method": "r²SCAN", "program": "dft", "energy_above_hull_meV_per_atom": 49, "magnetic_order": "none"}, "notes_on_the_results": {"notes": ["The free electrons' plasma energy is 1.82 eV (2.1 along b, 1.9 nearly perpendicular to the bc plane and 1.4 at 6° from c). The plasmon is given for light polarised in the direction in which the crystal conducts best. That polarisation's ε₁ first rises through zero at 1.40 eV, but with an ε₂ of 2.2 that is too damped to count as a plasmon. With such a loss a zero counts only if its width is under a fifth of its energy, and this one's width is 0.53 eV. That polarisation has no plasmon up to 16 eV.", "Up to 8 eV, the mean ε₂ of the transitions between bands has a local peak of 3.1 at 4.4 eV. For light polarised in the direction in which the crystal conducts best, the ε₂ of the transitions between bands is already over 1 at 0.3 eV, the lowest energy that is looked at, so no onset is given. But it falls under 1 higher up. Counting only energies below 5 eV, it stays there longest from 2.27 eV, and that stretch ends at 2.73 eV.", "At 633 nm, by axis, ε is −0.25 + 1.7i at 46° from c, 1.3 + 1.7i at 14° from a and 1.4 + 1.7i along b. Depending on the polarisation, the reflectance runs from 9 to 20%, a contrast of 12 points by the unrounded values.", "Between 0.5 and 5 eV, a small sphere of it in water absorbs with its most prominent peak at 1.70 eV, where its cross-section for each volume is 24 μm² per μm³ and ε is −1.2 + 3.1i for the polarisation that absorbs most. By 5 eV that cross-section has risen further, to 50. The sphere's plasmon needs ε₁ near −3.5 and a small ε₂.", "From 0.48 eV to 2.05 eV, ε₁ is negative for one polarisation and positive for another, and that is the widest of several such stretches. But to count as hyperbolic it has to be larger in size than ε₂ in both, and no such range is 0.05 eV wide. Within that stretch it comes nearest at 1.72 eV, where ε is −1.3 + 2.9i nearly perpendicular to the ab plane and 1.1 + 2.0i along b."]}, "run_times": {"this_property": ["r²SCAN single point with independent-particle optics (8 atoms, 144 k-points, 147 bands, k·p interpolation between the k-points): 2.8 min on 4 vCPUs (Intel Xeon)."]}}